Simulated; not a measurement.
{"formula": "SrNi4Al8", "space_group": "I4/mmm", "property": "electric field gradients and quadrupole couplings", "method": {"name": "r²SCAN", "program": "our DFT code", "known_error": "In our tests on 74 crystals, 83 quadrupole couplings of various elements lay typically 10% from the measured ones, and within 25% four times in five, though small ones can be far off."}, "notes": ["The gradients are for atoms at rest. Vzz is the tensor's principal value of largest size. A coupling is the size of eQVzz/h, for the isotope's tabulated quadrupole moment Q (Stone, IAEA, INDC(NDS)-0833, 2021). A site's number counts its element's sites in the structure's order.", "The gradient at Ni is less sure than the known error says. In our repeats of gradients over 0.3 × 10²¹ V/m² that passed our other checks, our DFT code's and VASP's sizes differed by over a quarter at 17 of 48 sites of Ni and 12 of 44 of Ir, against 4% of all others."], "caution": "Some of these results are doubtful; see the notes after them.", "values": {"sites": {"Sr": {"Vzz_1e21_V_per_m2": 2.39, "asymmetry": 0.0, "isotope": "87Sr", "quadrupole_coupling_size_MHz": 17.7, "highest_NQR_line_MHz": 2.94}, "Ni": {"Vzz_1e21_V_per_m2": -2.49, "asymmetry": 0.6, "isotope": "61Ni", "quadrupole_coupling_size_MHz": 9.75, "highest_NQR_line_MHz": 5.16}, "Al1": {"Vzz_1e21_V_per_m2": 1.84, "asymmetry": 0.02, "Vzz_axis": "along c", "isotope": "27Al", "quadrupole_coupling_size_MHz": 6.51, "highest_NQR_line_MHz": 1.95}, "Al2": {"Vzz_1e21_V_per_m2": 2.08, "asymmetry": 0.55, "Vzz_axis": "at right angles to c", "isotope": "27Al", "quadrupole_coupling_size_MHz": 7.39, "highest_NQR_line_MHz": 2.11}}}, "structure": {"cell": {"a": 8.659, "c": 5.074}, "sites": [["Sr", "2a", 0, 0, 0], ["Ni", "8f", 0.25, 0.25, 0.25], ["Al", "8i", 0.3459, 0, 0], ["Al", "8j", 0.2734, 0.5, 0]], "relaxed_in": "r²SCAN", "starting_structure": "a guess, made by putting other elements into a known structure and scaling its cell"}, "ground_state": {"method": "r²SCAN", "program": "our DFT code", "energy_above_hull_meV_per_atom": 70, "magnetic_order": "none"}, "notes_on_the_results": {"notes": ["By Löwdin's projections, Al1's p orbital along the axis of Vzz holds 0.67 electrons, and the two across it 0.80 each on average; Al2's p orbital along the axis of Vzz holds 0.68 electrons, and the two across it 0.83 each on average. These counts move charge from anions to cations, so they compare only between sites with like neighbours, and to about 0.03 electron. In our tests an imbalance of under 0.2 electron followed the gradient poorly.", "At Sr and Ni, a coarser mesh of k-points may change the gradient by up to a quarter, or by 0.04 × 10²¹ V/m² where it is small."]}, "run_times": {"this_property": ["Our DFT code, r²SCAN single point with electric field gradients (13 atoms, 1,215 k-points): 9 s on 16 vCPUs (AMD EPYC).", "Our DFT code, r²SCAN single point with electric field gradients (13 atoms, 500 k-points): 20 s on 4 vCPUs (AMD EPYC).", "Our DFT code, r²SCAN single point (13 atoms, 500 k-points): 24 s on 4 vCPUs (AMD EPYC).", "Together these used 5.3 vCPU-minutes."]}}